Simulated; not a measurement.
{"guest": "Ge", "face": "Mo(100)", "about": "Ge in place of Mo, from the face inwards. That bears on whether it gathers at the face of a growing film of Mo, or is buried in it.", "method": "Plane-wave PAW DFT in VASP 6.6.1, with its usual datasets at 450 eV. rev-vdW-DF2 made the structures, from the proposals of the learned potential PET-MAD. RPBE, BEEF-vdW and r²SCAN+rVV10 are single points on those, with all lengths scaled to each one's own lattice. The face is an ideal one, in a small cell with no other defect, and energies are electronic unless they say otherwise. The slab is Mo56, 9.3 Å thick with its lowest 16 atoms held, in a cell of 0.79 nm² by 22.9 Å. Its k-mesh is 3×3 for structures and 4×4 shifted for energies, which are extrapolated from a Gaussian smearing of 0.2 eV, and have a dipole correction. The slab's runs have no spin, and each state was tested for a magnet from one start in rev-vdW-DF2. Against rev-vdW-DF2's, lengths are +0.9% in RPBE, +0.6% in BEEF-vdW, +0.0% in r²SCAN+rVV10. The guest is counted from solid Ge, and the atom that it replaces from solid Mo.", "search": "One Mo atom was replaced in each of 4 of its planes. At each site, PET-MAD relaxed 32 starts up to 1.5 Å off the site, and DFT the lowest one or two that stayed within 2.4 Å of it and left the other atoms on theirs. Any structure in which whole planes of the film had slid was set aside, even if lower, since these values are for the unfaulted film. The guest may be lower between the atoms, on top of the face, or where a neighbour has filled the site, none of which is sought here, and nor is any barrier.", "known_errors": ["Our check against measurements, mostly quoted ones, had only lone atoms in pure metals, with no halogen and only two on a lattice site. It added the interstitials' zero-point energies. For the deepest H's energy against the enthalpy of solution in the bulk, in 14 cases (H), rev-vdW-DF2 was off by a mean 0.11 eV (24% of their mean size), and by 21% in the changes between them, which met our mark. The first figure is 42% in RPBE, 52% in BEEF-vdW and 23% in r²SCAN+rVV10. For the face's state against the deepest, beside the enthalpy of segregation, in 15 cases (C, S, Si and H), rev-vdW-DF2 was off by a mean 0.29 eV (23% of their mean size), and by 56% in the changes between them, which missed our mark. The first figure is 25% in RPBE, 25% in BEEF-vdW and 30% in r²SCAN+rVV10. Those on a lattice site were off by 0.70 eV (50%) and 0.75 eV (79%), against measurements that we had marked beforehand as weak.", "In random samples, the differences between a case's states and tops moved by a mean 0.01 eV (1% of their mean size) and at most 0.10 eV, in 174 cases, with two more k-points each way in rev-vdW-DF2. Lone atoms' formation energies then moved by a mean 0.01 eV (1% of their mean size) and at most 0.14 eV, in 171 cases. The Bader charges' grid wasn't tested.", "Our DFT code, a second code with its own datasets, differed on the energies between states and tops by a mean 0.02 eV (1% of their mean size) and at most 0.14 eV, in 122 cases, and in r²SCAN+rVV10 by a mean 0.02 eV (1% of their mean size) and at most 0.15 eV, in 122 cases. It didn't repeat the formation energies.", "On lattice sites, a larger slab moved those differences in rev-vdW-DF2 by a mean 0.11 eV (13% of their mean size) and at most 0.53 eV, in 18 cases, and the formation energies by a mean 0.09 eV (5% of their mean size) and at most 0.59 eV, in 20 cases.", "Between the atoms, a larger slab moved those differences in rev-vdW-DF2 by a mean 0.08 eV (4% of their mean size) and at most 0.37 eV, in 9 cases, and the formation energies by a mean 0.05 eV (4% of their mean size) and at most 0.20 eV, in 9 cases.", "With three times the starts, on the same potential, 1 of 119 states and 1 of 15 tops were new or over 0.05 eV lower."], "sites": [{"site_under_the_outermost_atoms_Å": 0.0, "the_guest_lies": "in the site", "formation_energy_eV": {"rev-vdW-DF2": -1.77, "RPBE": -1.64, "BEEF-vdW": -1.71, "r²SCAN+rVV10": -1.79, "range": "0.15 eV, 9% of their mean size", "signs": "agree"}, "energy_over_that_at_4.6_Å_eV": {"rev-vdW-DF2": -2.2, "RPBE": -2.11, "BEEF-vdW": -2.15, "r²SCAN+rVV10": -2.16, "range": "0.09 eV, 4% of their mean size", "signs": "agree"}, "in_rev-vdW-DF2": {"move_off_the_site_Å": 0.23, "height_over_the_clean_face's_outermost_atoms_Å": 0.08, "nearest_neighbours_Å": {"Mo": [2.72, 2.72, 2.72, 2.72, 3.06, 3.15, 3.15, 3.15, 3.15]}, "bader_charge_e": -0.46, "largest_move_of_a_film_atom_Å": 0.22, "it_and_its_neighbours_Å": "Ge 0.00 0.00 0.08; Mo 0.00 -2.26 -1.44; Mo 2.26 0.00 -1.44; Mo -2.26 0.00 -1.44; Mo 0.00 2.26 -1.44; Mo 0.00 0.00 -2.99; Mo -2.22 -2.22 -0.05; Mo -2.23 2.23 -0.05; Mo 2.23 -2.23 -0.05; Mo 2.23 2.23 -0.05"}}, {"site_under_the_outermost_atoms_Å": 1.4, "the_guest_lies": "in the site", "formation_energy_eV": {"rev-vdW-DF2": 0.4, "RPBE": 0.46, "BEEF-vdW": 0.43, "r²SCAN+rVV10": 0.36, "range": "0.10 eV, 24% of their mean size", "signs": "agree"}, "energy_over_that_at_4.6_Å_eV": {"rev-vdW-DF2": -0.03, "RPBE": -0.01, "BEEF-vdW": -0.01, "r²SCAN+rVV10": -0.01, "range": "0.02 eV, of values near zero", "signs": "too near zero to tell"}, "in_rev-vdW-DF2": {"move_off_the_site_Å": 0.22, "height_over_the_clean_face's_outermost_atoms_Å": -1.45, "nearest_neighbours_Å": {"Mo": [2.52, 2.61, 2.7, 2.71, 2.78, 2.78, 2.79, 2.91, 2.94, 2.94]}, "bader_charge_e": -0.42, "largest_move_of_a_film_atom_Å": 0.4, "it_and_its_neighbours_Å": "Ge 0.00 0.00 -1.45; Mo 0.00 -2.12 -0.09; Mo 0.00 2.06 -3.04; Mo 2.25 -0.47 -0.03; Mo -2.25 -0.47 -0.03; Mo -2.26 -0.24 -3.05; Mo 2.26 -0.24 -3.05; Mo 0.00 2.35 0.05; Mo 0.00 -2.44 -3.04; Mo -2.20 1.94 -1.42; Mo 2.21 1.94 -1.42"}}, {"site_under_the_outermost_atoms_Å": 3.0, "the_guest_lies": "in the site", "formation_energy_eV": {"rev-vdW-DF2": -0.05, "RPBE": -0.01, "BEEF-vdW": -0.03, "r²SCAN+rVV10": -0.1, "range": "0.09 eV, of values near zero", "signs": "too near zero to tell"}, "energy_over_that_at_4.6_Å_eV": {"rev-vdW-DF2": -0.48, "RPBE": -0.47, "BEEF-vdW": -0.48, "r²SCAN+rVV10": -0.47, "range": "0.01 eV, 2% of their mean size", "signs": "agree"}, "in_rev-vdW-DF2": {"move_off_the_site_Å": 0.05, "height_over_the_clean_face's_outermost_atoms_Å": -3.08, "nearest_neighbours_Å": {"Mo": [2.71, 2.72, 2.72, 2.73, 2.76, 2.78, 2.79, 2.79, 2.97, 3.08, 3.13, 3.13, 3.15, 3.15]}, "bader_charge_e": -0.4, "largest_move_of_a_film_atom_Å": 0.17, "it_and_its_neighbours_Å": "Ge 0.00 0.00 -3.08; Mo 2.24 0.00 -4.61; Mo -0.01 -2.25 -4.61; Mo -0.01 2.25 -4.61; Mo -2.26 0.00 -4.62; Mo -2.23 0.00 -1.45; Mo 2.24 0.00 -1.43; Mo 0.00 2.25 -1.44; Mo 0.00 -2.25 -1.43; Mo 0.08 0.00 -0.11; Mo -0.01 0.00 -6.16; Mo 2.21 -2.22 -3.05; Mo 2.21 2.22 -3.05; Mo -2.23 -2.23 -3.03; Mo -2.23 2.23 -3.03"}}, {"site_under_the_outermost_atoms_Å": 4.6, "the_guest_lies": "in the site", "formation_energy_eV": {"rev-vdW-DF2": 0.43, "RPBE": 0.47, "BEEF-vdW": 0.45, "r²SCAN+rVV10": 0.37, "range": "0.10 eV, 23% of their mean size", "signs": "agree"}, "in_rev-vdW-DF2": {"move_off_the_site_Å": 0.0, "height_over_the_clean_face's_outermost_atoms_Å": -4.59, "nearest_neighbours_Å": {"Mo": [2.74, 2.75, 2.75, 2.75, 2.75, 2.76, 2.76, 2.76, 3.1, 3.13, 3.13, 3.14, 3.14, 3.14]}, "bader_charge_e": -0.46, "largest_move_of_a_film_atom_Å": 0.06, "it_and_its_neighbours_Å": "Ge 0.00 0.00 -4.59; Mo -2.23 0.00 -3.02; Mo -0.01 -2.26 -3.02; Mo -0.01 2.26 -3.02; Mo 2.26 0.00 -3.02; Mo 2.24 0.00 -6.19; Mo -0.01 2.24 -6.19; Mo -0.01 -2.24 -6.20; Mo -2.25 0.00 -6.19; Mo 0.02 0.00 -1.49; Mo 2.21 -2.21 -4.61; Mo 2.21 2.21 -4.60; Mo 0.00 0.00 -7.73; Mo -2.22 -2.22 -4.60; Mo -2.22 2.22 -4.60"}}], "doubts": ["Some of these results are doubtful; see the notes after them."], "notes_on_the_results": {"doubts": ["The state at 1.4 Å may be a magnet, as its test with spin gave no usable energy."]}, "run_times": ["rev-vdW-DF2 single points on a crystal at several volumes in VASP, 2 runs (1 to 2 atoms): 353 to 756 s each on 16 vCPUs (AMD EPYC).", "RPBE single points on a crystal at several volumes in VASP, 2 runs (1 to 2 atoms): 25 to 40 s each on 16 vCPUs (AMD EPYC).", "BEEF-vdW single points on a crystal at several volumes in VASP, 2 runs (1 to 2 atoms): 414 to 420 s each on 16 vCPUs (AMD EPYC).", "r²SCAN+rVV10 single points on a crystal at several volumes in VASP, 2 runs (1 to 2 atoms): 94 to 207 s each on 16 vCPUs (AMD EPYC).", "a search with the learned potential PET-MAD, 5 runs (56 atoms): 46 to 90 s each on 16 vCPUs (AMD EPYC).", "rev-vdW-DF2 relaxation of a slab in VASP, with the learned potential PET-MAD choosing the steps, 7 runs (56 atoms): 1,459 to 4,318 s each on 16 vCPUs (AMD EPYC).", "rev-vdW-DF2 single point on a slab in VASP, with Bader's charges by critic2, 5 runs (56 atoms): 928 to 1,481 s each on 16 vCPUs (AMD EPYC, Intel Xeon).", "RPBE, BEEF-vdW and r²SCAN+rVV10 single points on a slab in VASP, 5 runs (56 atoms): 2,429 to 6,633 s each on 16 vCPUs (AMD EPYC).", "rev-vdW-DF2 test for spin in VASP, 5 runs (56 atoms): 3,136 to 10,712 s each on 16 vCPUs (AMD EPYC, Intel Xeon)."]}